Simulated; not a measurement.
{"formula": "Rb2Au2Pb", "space_group": "C2/c", "property": "electric field gradients and quadrupole couplings", "method": {"name": "r²SCAN", "program": "dft", "known_error": "These runs use's own PAW data, which differ from the ground state's."}, "notes": ["The gradients are for atoms at rest. Vzz is the tensor's principal value of largest size. A coupling is the size of eQVzz/h, for the isotope's tabulated quadrupole moment Q (Stone, IAEA, INDC(NDS)-0833, 2021).", "Spin–orbit coupling is left out, which can move the gradients at and beside Au and Pb. In our tests it moved some heavy elements' by next to nothing, and Bi's in Bi₂Se₃ by over half.", "We haven't compared a gradient at Pb with measurement, so the known error doesn't cover it."], "caution": "Some of these results are doubtful; see the notes after them.", "values": {"sites": {"Rb": {"Vzz_1e21_V_per_m2": 5.69, "asymmetry": 0.93, "isotope": "87Rb", "quadrupole_coupling_size_MHz": 18.4, "highest_NQR_line_MHz": 10.4}, "Au": {"Vzz_1e21_V_per_m2": 25.3, "asymmetry": 0.53, "Vzz_axis": "at 90° to its shortest bond (to Au)", "isotope": "197Au", "quadrupole_coupling_size_MHz": 334, "highest_NQR_line_MHz": 175}, "Pb": {"Vzz_1e21_V_per_m2": 33.8, "asymmetry": 0.33}}}, "structure": {"cell": {"a": 11.501, "b": 7.083, "c": 8.321, "beta": 100.62}, "sites": [["Rb", "8f", 0.1452, 0.1275, 0.1303], ["Au", "8f", 0.1426, 0.3495, 0.4964], ["Pb", "4e", 0, 0.5843, 0.25]], "relaxed_in": "r²SCAN", "starting_structure": "a calculated one from the Alexandria database"}, "ground_state": {"method": "r²SCAN", "program": "dft", "energy_above_hull_meV_per_atom": 43, "magnetic_order": "none"}, "notes_on_the_results": {"notes": ["By Löwdin's projections in the DFT code, Au's d orbitals hold 9.82 electrons, and dxy + dx²−y² − (dxz + dyz)/2 − dz² is −0.06, with z along the axis of Vzz. These counts move charge from anions to cations, so they compare only between sites with like neighbours, and to about 0.03 electron. A positive imbalance makes Vzz more positive, but uneven p orbitals, which aren't counted, often outweigh it.", "The gradient at Au is less sure than the known error says. Those of linear gold(I) were 11 to 38% too small, and those of square-planar gold(III) up to 1.9 mm/s off, most of all where the measured one is near zero.", "At Rb and Pb, a coarser mesh of k-points may change the gradient by up to a quarter, or by 0.04 × 10²¹ V/m² where it is small.", "Where the asymmetry is near 1, Vzz's sign and axis say little."]}, "run_times": {"this_property": ["r²SCAN single point with electric field gradients (10 atoms, 1,323 k-points): 77 s on 16 vCPUs (Intel Xeon).", "r²SCAN single point with electric field gradients on a coarser k-mesh as a check (10 atoms, 594 k-points): 2.2 min on 4 vCPUs (Intel Xeon).", "r²SCAN single point (10 atoms, 288 k-points): 21 s on 16 vCPUs (Intel Xeon).", "Together these used 35 vCPU-minutes."]}}